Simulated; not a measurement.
{"material": "amorphous Ga₀.₈Zr₀.₂O₀.₉₇N₀.₄₂ on 4H-SiC", "family": "amorphous insulators on GaN and silicon carbide", "design": {"channel": "4H-SiC", "host": "Ga", "guest": "Zr", "share": 0.2, "nitrogen": 0.3}, "what": "one periodic stack of amorphous Ga₀.₈Zr₀.₂O₀.₉₇N₀.₄₂ and 4H-SiC(0001), with two interfaces", "formula": "Ga40Zr10C120H24N24O56Si120", "method": "Quenched from the melt with the learned potential PET-MAD, and partly relaxed in r²SCAN with the channel's inner planes held. The barriers use this stack's line-up, HSE06 edges for the channel, and dielectric-dependent PBE0 edges for the vibrating glass. The channel is two mirrored halves, whose backs are capped with hydrogen and face each other across a gap.", "check_against_measurements": {"summary": "Barriers for holes were compared with 18 photoemission values from three groups, mostly of simple oxides on GaN. A change of insulator within one group's values was 0.63 eV off, against 1.03 eV for predicting no change, but among the metal oxides alone it was hardly better than predicting no change. Barriers for electrons failed the same check (1.6 eV off, no better than no change), and oxynitrides, the interface's own dipole and the other properties are unchecked.", "properties": {"barrier for holes": {"bar": "missed, with an error in a change of 0.63 eV, where 0.5 was allowed and predicting no change gives 1.03", "least_change_taken_as_resolved": "0.65 eV"}}, "failed": {"barrier for electrons": "an error in a change of 1.63 eV, against a bar of 0.50 and 1.60 for predicting no change"}}, "known_limit": "Against 12 measured cases on GaN and SiC, ten of this method's conduction edges were within about 0.8 eV, as often high as low. MgO's was about 3 eV too low, and that of an oxide of Al and Ti 1.5 eV too high. So a change in the barrier for electrons between insulators was no better than predicting none.", "caveats": ["By our own rule, a cell is partly crystallised if its cations' strongest Bragg peak is over half a perfect crystal's. Glassy ones have 0.15 to 0.4 of it, and some lie between.", "The hybrid's gaps of these glasses can miss those of real films by about 2 eV either way. Silica's is 9.9 eV against a measured 8.9 (Afanas'ev and Stesmans, 2000), and MgO's barriers on GaN are 2.3 eV for holes and 0.1 for electrons, against a measured 1.2 and 2.8 (Supardan and colleagues, 2019)."], "quench_ps": 13.8, "partly_crystallised": false, "strongest_bragg_peak_of_the_cations": 0.287, "barriers_ev": {"electrons": -1.11, "holes": 1.681}, "r2scan_gap_at_one_k_point_ev": 1.585, "largest_force_left_ev_angstrom": 0.119, "structure_from_learned_potential": {"lattice_angstrom": [[9.228, 5.328, 0.0], [-9.228, 5.328, 0.0], [0.0, 0.0, 45.764]], "sites_fractional": [["Si", 0.0001, 0.4964, 0.6004], ["Si", 0.1648, 0.8338, 0.602], ["Si", 0.9948, 0.9974, 0.5993], ["Si", 0.1639, 0.3285, 0.5986], ["Si", 0.3337, 0.6674, 0.6018], ["Si", 0.3362, 0.1683, 0.5993], ["Si", 0.4964, 0.4978, 0.5984], ["Si", 0.6642, 0.8294, 0.5979], ["Si", 0.5002, 0.9988, 0.5982], ["Si", 0.6687, 0.34, 0.5985], ["Si", 0.8331, 0.6673, 0.5984], ["Si", 0.8338, 0.1643, 0.599], ["C", 0.1664, 0.667, 0.5873], ["C", 0.3325, 0.9995, 0.5859], ["C", 0.1656, 0.1632, 0.5858], ["C", 0.3301, 0.4992, 0.5861], ["C", 0.4983, 0.8315, 0.5851], ["C", 0.4992, 0.3339, 0.5844], ["C", 0.664, 0.6631, 0.5845], ["C", 0.8315, 0.9984, 0.5847], ["C", 0.6681, 0.1686, 0.5858], ["C", 0.8372, 0.5022, 0.5851], ["C", 0.0006, 0.8345, 0.586], ["C", 0.9991, 0.3306, 0.5851], ["Si", 0.1667, 0.6671, 0.5452], ["Si", 0.3327, 0.9996, 0.5444], ["Si", 0.1664, 0.1657, 0.5441], ["Si", 0.3326, 0.5003, 0.5443], ["Si", 0.499, 0.8326, 0.544], ["Si", 0.4998, 0.3334, 0.5437], ["Si", 0.6659, 0.6657, 0.5437], ["Si", 0.8331, 0.9999, 0.5437], ["Si", 0.6671, 0.167, 0.5442], ["Si", 0.8345, 0.5006, 0.544], ["Si", 0.0007, 0.8337, 0.5443], ["Si", 0.9997, 0.3329, 0.5439], ["C", 0.1667, 0.5, 0.5302], ["C", 0.3333, 0.8333, 0.5302], ["C", 0.1667, 1.0, 0.5302], ["C", 0.3333, 0.3333, 0.5302], ["C", 0.5, 0.6667, 0.5302], ["C", 0.5, 0.1667, 0.5302], ["C", 0.6667, 0.5, 0.5302], ["C", 0.8333, 0.8333, 0.5302], ["C", 0.6667, 1.0, 0.5302], ["C", 0.8333, 0.3333, 0.5302], ["C", 0.0, 0.6667, 0.5302], ["C", 0.0, 0.1667, 0.5302], ["Si", 0.1667, 0.5, 0.4888], ["Si", 0.3333, 0.8333, 0.4888], ["Si", 0.1667, 1.0, 0.4888], ["Si", 0.3333, 0.3333, 0.4888], ["Si", 0.5, 0.6667, 0.4888], ["Si", 0.5, 0.1667, 0.4888], ["Si", 0.6667, 0.5, 0.4888], ["Si", 0.8333, 0.8333, 0.4888], ["Si", 0.6667, 1.0, 0.4888], ["Si", 0.8333, 0.3333, 0.4888], ["Si", 0.0, 0.6667, 0.4888], ["Si", 0.0, 0.1667, 0.4888], ["C", 0.1667, 0.6667, 0.475], ["C", 0.3333, 0.0, 0.475], ["C", 0.1667, 0.1667, 0.475], ["C", 0.3333, 0.5, 0.475], ["C", 0.5, 0.8333, 0.475], ["C", 0.5, 0.3333, 0.475], ["C", 0.6667, 0.6667, 0.475], ["C", 0.8333, 0.0, 0.475], ["C", 0.6667, 0.1667, 0.475], ["C", 0.8333, 0.5, 0.475], ["C", 0.0, 0.8333, 0.475], ["C", 0.0, 0.3333, 0.475], ["Si", 0.1667, 0.6667, 0.4337], ["Si", 0.3333, 0.0, 0.4337], ["Si", 0.1667, 0.1667, 0.4337], ["Si", 0.3333, 0.5, 0.4337], ["Si", 0.5, 0.8333, 0.4337], ["Si", 0.5, 0.3333, 0.4337], ["Si", 0.6667, 0.6667, 0.4337], ["Si", 0.8333, 0.0, 0.4337], ["Si", 0.6667, 0.1667, 0.4337], ["Si", 0.8333, 0.5, 0.4337], ["Si", 0.0, 0.8333, 0.4337], ["Si", 0.0, 0.3333, 0.4337], ["C", 1.0, 0.5, 0.4201], ["C", 0.1667, 0.8333, 0.4201], ["C", 0.0, 0.0, 0.4201], ["C", 0.1667, 0.3333, 0.4201], ["C", 0.3333, 0.6667, 0.4201], ["C", 0.3333, 0.1667, 0.4201], ["C", 0.5, 0.5, 0.4201], ["C", 0.6667, 0.8333, 0.4201], ["C", 0.5, 1.0, 0.4201], ["C", 0.6667, 0.3333, 0.4201], ["C", 0.8333, 0.6667, 0.4201], ["C", 0.8333, 0.1667, 0.4201], ["Si", 1.0, 0.5, 0.3787], ["Si", 0.1667, 0.8333, 0.3787], ["Si", 0.0, 0.0, 0.3787], ["Si", 0.1667, 0.3333, 0.3787], ["Si", 0.3333, 0.6667, 0.3787], ["Si", 0.3333, 0.1667, 0.3787], ["Si", 0.5, 0.5, 0.3787], ["Si", 0.6667, 0.8333, 0.3787], ["Si", 0.5, 1.0, 0.3787], ["Si", 0.6667, 0.3333, 0.3787], ["Si", 0.8333, 0.6667, 0.3787], ["Si", 0.8333, 0.1667, 0.3787], ["C", 0.1667, 0.6667, 0.365], ["C", 0.3333, 0.0, 0.365], ["C", 0.1667, 0.1667, 0.365], ["C", 0.3333, 0.5, 0.365], ["C", 0.5, 0.8333, 0.365], ["C", 0.5, 0.3333, 0.365], ["C", 0.6667, 0.6667, 0.365], ["C", 0.8333, 0.0, 0.365], ["C", 0.6667, 0.1667, 0.365], ["C", 0.8333, 0.5, 0.365], ["C", 0.0, 0.8333, 0.365], ["C", 0.0, 0.3333, 0.365], ["H", 0.1667, 0.6667, 0.3416], ["H", 0.3333, 0.0, 0.3416], ["H", 0.1667, 0.1667, 0.3416], ["H", 0.3333, 0.5, 0.3416], ["H", 0.5, 0.8333, 0.3416], ["H", 0.5, 0.3333, 0.3416], ["H", 0.6667, 0.6667, 0.3416], ["H", 0.8333, 0.0, 0.3416], ["H", 0.6667, 0.1667, 0.3416], ["H", 0.8333, 0.5, 0.3416], ["H", 0.0, 0.8333, 0.3416], ["H", 0.0, 0.3333, 0.3416], ["Si", 0.9971, 0.5007, 0.0005], ["Si", 0.1671, 0.8363, 0.0008], ["Si", 0.001, 0.0037, 0.9999], ["Si", 0.1658, 0.3363, 0.001], ["Si", 0.3315, 0.6723, 0.0008], ["Si", 0.3324, 0.1657, 0.9979], ["Si", 0.4976, 0.5051, 0.9984], ["Si", 0.6694, 0.8371, 0.0003], ["Si", 0.4995, 0.0048, 0.9989], ["Si", 0.6643, 0.3354, 0.9981], ["Si", 0.8319, 0.6708, 0.0006], ["Si", 0.8341, 0.1715, 0.002], ["C", 0.1637, 0.6678, 0.014], ["C", 0.3334, 0.0021, 0.014], ["C", 0.1684, 0.1697, 0.0131], ["C", 0.3322, 0.504, 0.0138], ["C", 0.5014, 0.8377, 0.0128], ["C", 0.4983, 0.3357, 0.0119], ["C", 0.6652, 0.669, 0.0138], ["C", 0.8337, 0.0033, 0.0143], ["C", 0.6659, 0.1709, 0.0134], ["C", 0.8307, 0.5014, 0.0131], ["C", 1.0, 0.8361, 0.0139], ["C", 0.0003, 0.3371, 0.0147], ["Si", 0.166, 0.6667, 0.0552], ["Si", 0.3335, 0.0007, 0.0548], ["Si", 0.1675, 0.1671, 0.0546], ["Si", 0.3335, 0.5006, 0.055], ["Si", 0.5004, 0.8343, 0.0547], ["Si", 0.4996, 0.3335, 0.054], ["Si", 0.6662, 0.6668, 0.0549], ["Si", 0.8334, 0.0003, 0.0553], ["Si", 0.666, 0.1675, 0.0548], ["Si", 0.8324, 0.4998, 0.0547], ["Si", 0.0, 0.8339, 0.055], ["Si", 0.0003, 0.3342, 0.0556], ["C", 0.1667, 0.5, 0.0687], ["C", 0.3333, 0.8333, 0.0687], ["C", 0.1667, 1.0, 0.0687], ["C", 0.3333, 0.3333, 0.0687], ["C", 0.5, 0.6667, 0.0687], ["C", 0.5, 0.1667, 0.0687], ["C", 0.6667, 0.5, 0.0687], ["C", 0.8333, 0.8333, 0.0687], ["C", 0.6667, 1.0, 0.0687], ["C", 0.8333, 0.3333, 0.0687], ["C", 0.0, 0.6667, 0.0687], ["C", 0.0, 0.1667, 0.0687], ["Si", 0.1667, 0.5, 0.11], ["Si", 0.3333, 0.8333, 0.11], ["Si", 0.1667, 1.0, 0.11], ["Si", 0.3333, 0.3333, 0.11], ["Si", 0.5, 0.6667, 0.11], ["Si", 0.5, 0.1667, 0.11], ["Si", 0.6667, 0.5, 0.11], ["Si", 0.8333, 0.8333, 0.11], ["Si", 0.6667, 1.0, 0.11], ["Si", 0.8333, 0.3333, 0.11], ["Si", 0.0, 0.6667, 0.11], ["Si", 0.0, 0.1667, 0.11], ["C", 0.1667, 0.6667, 0.1238], ["C", 0.3333, 0.0, 0.1238], ["C", 0.1667, 0.1667, 0.1238], ["C", 0.3333, 0.5, 0.1238], ["C", 0.5, 0.8333, 0.1238], ["C", 0.5, 0.3333, 0.1238], ["C", 0.6667, 0.6667, 0.1238], ["C", 0.8333, 0.0, 0.1238], ["C", 0.6667, 0.1667, 0.1238], ["C", 0.8333, 0.5, 0.1238], ["C", 0.0, 0.8333, 0.1238], ["C", 0.0, 0.3333, 0.1238], ["Si", 0.1667, 0.6667, 0.1651], ["Si", 0.3333, 0.0, 0.1651], ["Si", 0.1667, 0.1667, 0.1651], ["Si", 0.3333, 0.5, 0.1651], ["Si", 0.5, 0.8333, 0.1651], ["Si", 0.5, 0.3333, 0.1651], ["Si", 0.6667, 0.6667, 0.1651], ["Si", 0.8333, 0.0, 0.1651], ["Si", 0.6667, 0.1667, 0.1651], ["Si", 0.8333, 0.5, 0.1651], ["Si", 0.0, 0.8333, 0.1651], ["Si", 0.0, 0.3333, 0.1651], ["C", 1.0, 0.5, 0.1787], ["C", 0.1667, 0.8333, 0.1787], ["C", 0.0, 0.0, 0.1787], ["C", 0.1667, 0.3333, 0.1787], ["C", 0.3333, 0.6667, 0.1787], ["C", 0.3333, 0.1667, 0.1787], ["C", 0.5, 0.5, 0.1787], ["C", 0.6667, 0.8333, 0.1787], ["C", 0.5, 1.0, 0.1787], ["C", 0.6667, 0.3333, 0.1787], ["C", 0.8333, 0.6667, 0.1787], ["C", 0.8333, 0.1667, 0.1787], ["Si", 1.0, 0.5, 0.2201], ["Si", 0.1667, 0.8333, 0.2201], ["Si", 0.0, 0.0, 0.2201], ["Si", 0.1667, 0.3333, 0.2201], ["Si", 0.3333, 0.6667, 0.2201], ["Si", 0.3333, 0.1667, 0.2201], ["Si", 0.5, 0.5, 0.2201], ["Si", 0.6667, 0.8333, 0.2201], ["Si", 0.5, 1.0, 0.2201], ["Si", 0.6667, 0.3333, 0.2201], ["Si", 0.8333, 0.6667, 0.2201], ["Si", 0.8333, 0.1667, 0.2201], ["C", 0.1667, 0.6667, 0.2339], ["C", 0.3333, 0.0, 0.2339], ["C", 0.1667, 0.1667, 0.2339], ["C", 0.3333, 0.5, 0.2339], ["C", 0.5, 0.8333, 0.2339], ["C", 0.5, 0.3333, 0.2339], ["C", 0.6667, 0.6667, 0.2339], ["C", 0.8333, 0.0, 0.2339], ["C", 0.6667, 0.1667, 0.2339], ["C", 0.8333, 0.5, 0.2339], ["C", 0.0, 0.8333, 0.2339], ["C", 0.0, 0.3333, 0.2339], ["H", 0.1667, 0.6667, 0.2572], ["H", 0.3333, 0.0, 0.2572], ["H", 0.1667, 0.1667, 0.2572], ["H", 0.3333, 0.5, 0.2572], ["H", 0.5, 0.8333, 0.2572], ["H", 0.5, 0.3333, 0.2572], ["H", 0.6667, 0.6667, 0.2572], ["H", 0.8333, 0.0, 0.2572], ["H", 0.6667, 0.1667, 0.2572], ["H", 0.8333, 0.5, 0.2572], ["H", 0.0, 0.8333, 0.2572], ["H", 0.0, 0.3333, 0.2572], ["Zr", 0.0971, 0.9372, 0.9338], ["Zr", 0.4673, 0.9268, 0.7193], ["N", 0.5718, 0.9777, 0.7995], ["O", 0.4556, 0.1205, 0.7439], ["O", 0.7277, 0.3824, 0.7386], ["O", 0.8427, 0.1545, 0.6356], ["Ga", 0.8399, 0.4245, 0.7038], ["O", 0.1352, 0.211, 0.7422], ["N", 0.4126, 0.5272, 0.8666], ["O", 0.4663, 0.2745, 0.9081], ["Ga", 0.594, 0.2433, 0.8373], ["N", 0.9035, 0.6151, 0.8547], ["N", 0.675, 0.9304, 0.6912], ["O", 0.8275, 0.6715, 0.6339], ["O", 0.0732, 0.9316, 0.845], ["O", 0.8216, 0.667, 0.9647], ["N", 0.3413, 0.677, 0.6394], ["Zr", 0.0002, 0.3398, 0.9341], ["O", 0.6635, 0.3343, 0.9612], ["Ga", 0.2317, 0.9564, 0.7653], ["N", 0.8867, 0.1276, 0.912], ["N", 0.8642, 0.3849, 0.9077], ["O", 0.1566, 0.3112, 0.6348], ["Zr", 0.6779, 0.5282, 0.6605], ["Ga", 0.4868, 0.1489, 0.9395], ["O", 0.5371, 0.7516, 0.7431], ["N", 0.6916, 0.0741, 0.7447], ["Ga", 0.3887, 0.5235, 0.8249], ["O", 0.0789, 0.9253, 0.7411], ["Ga", 0.4535, 0.9476, 0.8758], ["O", 0.0038, 0.6294, 0.7424], ["Ga", 0.6406, 0.6716, 0.939], ["O", 0.0321, 0.4683, 0.7], ["N", 0.4589, 0.418, 0.7485], ["Ga", 0.5294, 0.3094, 0.7267], ["Zr", 0.8515, 0.4856, 0.7745], ["O", 0.9656, 0.1473, 0.6929], ["N", 0.6276, 0.3011, 0.7961], ["O", 0.3115, 0.7569, 0.8852], ["O", 0.3305, 0.1485, 0.9622], ["Ga", 0.2842, 0.3955, 0.727], ["O", 0.2182, 0.5104, 0.7468], ["Zr", 0.8281, 0.5196, 0.9347], ["N", 0.666, 0.3597, 0.6352], ["O", 0.3194, 0.6763, 0.9648], ["O", 0.2026, 0.353, 0.8062], ["Ga", 0.793, 0.9755, 0.6556], ["N", 0.2641, 0.4055, 0.6856], ["Ga", 0.9172, 0.452, 0.8662], ["Ga", 0.5333, 0.4447, 0.8869], ["Ga", 0.7886, 0.1152, 0.7089], ["N", 0.3373, 0.6456, 0.8071], ["O", 0.5336, 0.3222, 0.6871], ["Ga", 0.3714, 0.8262, 0.7974], ["O", 0.6897, 0.8459, 0.9639], ["N", 0.9986, 0.0031, 0.9627], ["Ga", 0.029, 0.7535, 0.8268], ["N", 0.1981, 0.5149, 0.9181], ["Ga", 0.24, 0.5341, 0.8776], ["O", 0.5455, 0.7355, 0.9146], ["Ga", 0.5925, 0.6252, 0.7642], ["Ga", 0.5659, 0.7291, 0.8755], ["Ga", 0.0772, 0.9239, 0.6601], ["Ga", 0.2513, 0.0211, 0.8259], ["Ga", 0.8407, 0.0145, 0.9465], ["O", 0.9829, 0.4886, 0.964], ["N", 0.2042, 0.8483, 0.8038], ["Ga", 0.9309, 0.7418, 0.7222], ["O", 0.5005, 0.0132, 0.9636], ["Ga", 0.3293, 0.5159, 0.9459], ["O", 0.754, 0.7093, 0.7378], ["Ga", 0.6055, 0.1396, 0.7733], ["Ga", 0.1619, 0.6181, 0.7237], ["Ga", 0.1199, 0.1746, 0.7824], ["Ga", 0.9803, 0.0575, 0.8863], ["Ga", 0.4011, 0.5756, 0.6628], ["O", 0.3058, 0.7388, 0.6987], ["N", 0.4919, 0.5236, 0.9615], ["O", 0.5682, 0.0816, 0.9058], ["N", 0.2738, 0.1361, 0.7914], ["Zr", 0.0159, 0.3377, 0.665], ["O", 0.1639, 0.1183, 0.9009], ["O", 0.5011, 0.0006, 0.6341], ["O", 0.1964, 0.0937, 0.6835], ["N", 0.772, 0.2488, 0.6844], ["Zr", 0.2337, 0.7382, 0.928], ["O", 0.5691, 0.6171, 0.6846], ["Ga", 0.8437, 0.7174, 0.8805], ["O", 0.9436, 0.8714, 0.6923], ["O", 0.3222, 0.8433, 0.7539], ["Zr", 0.579, 0.1838, 0.6612], ["O", 0.8518, 0.6405, 0.799], ["O", 0.1689, 0.8346, 0.9649], ["O", 0.986, 0.4335, 0.7914], ["O", 0.4882, 0.4952, 0.6349], ["O", 0.1636, 0.3517, 0.9651], ["O", 0.9769, 0.9906, 0.6361], ["O", 0.7123, 0.811, 0.7908], ["O", 0.4192, 0.003, 0.6855], ["Ga", 0.6542, 0.9156, 0.7679], ["Zr", 0.7448, 0.9397, 0.8269], ["Ga", 0.0153, 0.2703, 0.8299], ["O", 0.8483, 0.1782, 0.9662], ["Ga", 0.3261, 0.1184, 0.8875], ["N", 0.1671, 0.8408, 0.6399], ["O", 0.5901, 0.906, 0.8597], ["O", 0.94, 0.1265, 0.7993], ["O", 0.3475, 0.181, 0.6352], ["N", 0.0706, 0.4218, 0.8562], ["Ga", 0.0653, 0.0606, 0.7131], ["Ga", 0.1823, 0.507, 0.7865], ["Ga", 0.3216, 0.8274, 0.6573], ["O", 0.2968, 0.9678, 0.9154], ["O", 0.8334, 0.5851, 0.693], ["O", 0.6685, 0.8256, 0.6331], ["N", 0.7268, 0.7523, 0.8513], ["O", 0.5954, 0.4111, 0.851], ["N", 0.4098, 0.0828, 0.8535], ["N", 0.7018, 0.5797, 0.9087], ["Ga", 0.6629, 0.7689, 0.7094], ["O", 0.9981, 0.4672, 0.6357], ["O", 0.7571, 0.2512, 0.8547], ["Ga", 0.4552, 0.3155, 0.7847], ["O", 0.0314, 0.7012, 0.9203], ["Ga", 0.7135, 0.5871, 0.8298], ["Ga", 0.279, 0.264, 0.6617], ["Ga", 0.7565, 0.1824, 0.8938], ["O", 0.9208, 0.8775, 0.9048], ["O", 0.9161, 0.0907, 0.8523], ["O", 0.5387, 0.5173, 0.8027]]}, "structure_after_r2scan": {"lattice_angstrom": [[9.228, 5.328, 0.0], [-9.228, 5.328, 0.0], [0.0, 0.0, 45.764]], "sites_fractional": [["Si", 0.0011, 0.4949, 0.6002], ["Si", 0.1662, 0.8323, 0.6015], ["Si", 0.9959, 0.9962, 0.5989], ["Si", 0.1654, 0.3275, 0.5982], ["Si", 0.3352, 0.6663, 0.6014], ["Si", 0.337, 0.1671, 0.5987], ["Si", 0.498, 0.4971, 0.5981], ["Si", 0.6653, 0.829, 0.5977], ["Si", 0.5013, 0.9981, 0.5977], ["Si", 0.6693, 0.3385, 0.5981], ["Si", 0.8339, 0.6661, 0.5982], ["Si", 0.8349, 0.1632, 0.5987], ["C", 0.1673, 0.6656, 0.5872], ["C", 0.3333, 0.9983, 0.5856], ["C", 0.1663, 0.162, 0.5856], ["C", 0.3314, 0.4981, 0.586], ["C", 0.4993, 0.8308, 0.5849], ["C", 0.5001, 0.3331, 0.5842], ["C", 0.6653, 0.6628, 0.5845], ["C", 0.8325, 0.9976, 0.5846], ["C", 0.6693, 0.1678, 0.5857], ["C", 0.8384, 0.5013, 0.5851], ["C", 0.0013, 0.8332, 0.5859], ["C", 0.0003, 0.3297, 0.5851], ["Si", 0.1669, 0.6667, 0.545], ["Si", 0.3328, 0.9994, 0.5442], ["Si", 0.1664, 0.1654, 0.544], ["Si", 0.3328, 0.5002, 0.5442], ["Si", 0.4992, 0.8324, 0.5439], ["Si", 0.5, 0.3333, 0.5435], ["Si", 0.6661, 0.6656, 0.5436], ["Si", 0.8333, 0.9997, 0.5436], ["Si", 0.6673, 0.167, 0.544], ["Si", 0.8347, 0.5004, 0.544], ["Si", 0.0008, 0.8334, 0.5442], ["Si", 0.9999, 0.3327, 0.5439], ["C", 0.1667, 0.5, 0.5302], ["C", 0.3333, 0.8333, 0.5302], ["C", 0.1667, 1.0, 0.5302], ["C", 0.3333, 0.3333, 0.5302], ["C", 0.5, 0.6667, 0.5302], ["C", 0.5, 0.1667, 0.5302], ["C", 0.6667, 0.5, 0.5302], ["C", 0.8333, 0.8333, 0.5302], ["C", 0.6667, 1.0, 0.5302], ["C", 0.8333, 0.3333, 0.5302], ["C", 0.0, 0.6667, 0.5302], ["C", 0.0, 0.1667, 0.5302], ["Si", 0.1667, 0.5, 0.4888], ["Si", 0.3333, 0.8333, 0.4888], ["Si", 0.1667, 1.0, 0.4888], ["Si", 0.3333, 0.3333, 0.4888], ["Si", 0.5, 0.6667, 0.4888], ["Si", 0.5, 0.1667, 0.4888], ["Si", 0.6667, 0.5, 0.4888], ["Si", 0.8333, 0.8333, 0.4888], ["Si", 0.6667, 1.0, 0.4888], ["Si", 0.8333, 0.3333, 0.4888], ["Si", 0.0, 0.6667, 0.4888], ["Si", 0.0, 0.1667, 0.4888], ["C", 0.1667, 0.6667, 0.475], ["C", 0.3333, 0.0, 0.475], ["C", 0.1667, 0.1667, 0.475], ["C", 0.3333, 0.5, 0.475], ["C", 0.5, 0.8333, 0.475], ["C", 0.5, 0.3333, 0.475], ["C", 0.6667, 0.6667, 0.475], ["C", 0.8333, 0.0, 0.475], ["C", 0.6667, 0.1667, 0.475], ["C", 0.8333, 0.5, 0.475], ["C", 0.0, 0.8333, 0.475], ["C", 0.0, 0.3333, 0.475], ["Si", 0.1667, 0.6667, 0.4337], ["Si", 0.3333, 0.0, 0.4337], ["Si", 0.1667, 0.1667, 0.4337], ["Si", 0.3333, 0.5, 0.4337], ["Si", 0.5, 0.8333, 0.4337], ["Si", 0.5, 0.3333, 0.4337], ["Si", 0.6667, 0.6667, 0.4337], ["Si", 0.8333, 0.0, 0.4337], ["Si", 0.6667, 0.1667, 0.4337], ["Si", 0.8333, 0.5, 0.4337], ["Si", 0.0, 0.8333, 0.4337], ["Si", 0.0, 0.3333, 0.4337], ["C", 1.0, 0.5, 0.4201], ["C", 0.1667, 0.8333, 0.4201], ["C", 0.0, 0.0, 0.4201], ["C", 0.1667, 0.3333, 0.4201], ["C", 0.3333, 0.6667, 0.4201], ["C", 0.3333, 0.1667, 0.4201], ["C", 0.5, 0.5, 0.4201], ["C", 0.6667, 0.8333, 0.4201], ["C", 0.5, 1.0, 0.4201], ["C", 0.6667, 0.3333, 0.4201], ["C", 0.8333, 0.6667, 0.4201], ["C", 0.8333, 0.1667, 0.4201], ["Si", 1.0, 0.5, 0.3787], ["Si", 0.1667, 0.8333, 0.3787], ["Si", 0.0, 0.0, 0.3787], ["Si", 0.1667, 0.3333, 0.3787], ["Si", 0.3333, 0.6667, 0.3787], ["Si", 0.3333, 0.1667, 0.3787], ["Si", 0.5, 0.5, 0.3787], ["Si", 0.6667, 0.8333, 0.3787], ["Si", 0.5, 1.0, 0.3787], ["Si", 0.6667, 0.3333, 0.3787], ["Si", 0.8333, 0.6667, 0.3787], ["Si", 0.8333, 0.1667, 0.3787], ["C", 0.1667, 0.6667, 0.365], ["C", 0.3333, 0.0, 0.365], ["C", 0.1667, 0.1667, 0.365], ["C", 0.3333, 0.5, 0.365], ["C", 0.5, 0.8333, 0.365], ["C", 0.5, 0.3333, 0.365], ["C", 0.6667, 0.6667, 0.365], ["C", 0.8333, 0.0, 0.365], ["C", 0.6667, 0.1667, 0.365], ["C", 0.8333, 0.5, 0.365], ["C", 0.0, 0.8333, 0.365], ["C", 0.0, 0.3333, 0.365], ["H", 0.1667, 0.6667, 0.3416], ["H", 0.3333, 0.0, 0.3416], ["H", 0.1667, 0.1667, 0.3416], ["H", 0.3333, 0.5, 0.3416], ["H", 0.5, 0.8333, 0.3416], ["H", 0.5, 0.3333, 0.3416], ["H", 0.6667, 0.6667, 0.3416], ["H", 0.8333, 0.0, 0.3416], ["H", 0.6667, 0.1667, 0.3416], ["H", 0.8333, 0.5, 0.3416], ["H", 0.0, 0.8333, 0.3416], ["H", 0.0, 0.3333, 0.3416], ["Si", 0.9971, 0.4986, 0.0005], ["Si", 0.1669, 0.8345, 0.0007], ["Si", 0.0004, 0.0022, 0.9998], ["Si", 0.1656, 0.3347, 0.0012], ["Si", 0.3312, 0.6705, 0.0007], ["Si", 0.3314, 0.1634, 0.9979], ["Si", 0.4976, 0.5031, 0.9982], ["Si", 0.6687, 0.8351, 0.0004], ["Si", 0.4995, 0.0026, 0.999], ["Si", 0.6641, 0.3332, 0.9982], ["Si", 0.8314, 0.6689, 0.0003], ["Si", 0.8336, 0.1693, 0.0019], ["C", 0.1636, 0.6664, 0.0138], ["C", 0.3331, 0.0004, 0.0139], ["C", 0.168, 0.1682, 0.0131], ["C", 0.3322, 0.5025, 0.0137], ["C", 0.5008, 0.8357, 0.0128], ["C", 0.4979, 0.3337, 0.0117], ["C", 0.6651, 0.6672, 0.0137], ["C", 0.8332, 0.0016, 0.0142], ["C", 0.6659, 0.169, 0.0133], ["C", 0.8308, 0.5002, 0.0129], ["C", 0.9996, 0.8344, 0.0136], ["C", 0.9998, 0.3351, 0.0147], ["Si", 0.1658, 0.6664, 0.0552], ["Si", 0.3334, 0.0004, 0.0548], ["Si", 0.1674, 0.1667, 0.0547], ["Si", 0.3334, 0.5004, 0.0549], ["Si", 0.5003, 0.8339, 0.0547], ["Si", 0.4994, 0.3331, 0.054], ["Si", 0.666, 0.6664, 0.0549], ["Si", 0.8333, 1.0, 0.0552], ["Si", 0.666, 0.1672, 0.0548], ["Si", 0.8324, 0.4996, 0.0547], ["Si", 0.9999, 0.8336, 0.0549], ["Si", 0.0001, 0.3338, 0.0555], ["C", 0.1667, 0.5, 0.0687], ["C", 0.3333, 0.8333, 0.0687], ["C", 0.1667, 1.0, 0.0687], ["C", 0.3333, 0.3333, 0.0687], ["C", 0.5, 0.6667, 0.0687], ["C", 0.5, 0.1667, 0.0687], ["C", 0.6667, 0.5, 0.0687], ["C", 0.8333, 0.8333, 0.0687], ["C", 0.6667, 1.0, 0.0687], ["C", 0.8333, 0.3333, 0.0687], ["C", 0.0, 0.6667, 0.0687], ["C", 0.0, 0.1667, 0.0687], ["Si", 0.1667, 0.5, 0.11], ["Si", 0.3333, 0.8333, 0.11], ["Si", 0.1667, 1.0, 0.11], ["Si", 0.3333, 0.3333, 0.11], ["Si", 0.5, 0.6667, 0.11], ["Si", 0.5, 0.1667, 0.11], ["Si", 0.6667, 0.5, 0.11], ["Si", 0.8333, 0.8333, 0.11], ["Si", 0.6667, 1.0, 0.11], ["Si", 0.8333, 0.3333, 0.11], ["Si", 0.0, 0.6667, 0.11], ["Si", 0.0, 0.1667, 0.11], ["C", 0.1667, 0.6667, 0.1238], ["C", 0.3333, 0.0, 0.1238], ["C", 0.1667, 0.1667, 0.1238], ["C", 0.3333, 0.5, 0.1238], ["C", 0.5, 0.8333, 0.1238], ["C", 0.5, 0.3333, 0.1238], ["C", 0.6667, 0.6667, 0.1238], ["C", 0.8333, 0.0, 0.1238], ["C", 0.6667, 0.1667, 0.1238], ["C", 0.8333, 0.5, 0.1238], ["C", 0.0, 0.8333, 0.1238], ["C", 0.0, 0.3333, 0.1238], ["Si", 0.1667, 0.6667, 0.1651], ["Si", 0.3333, 0.0, 0.1651], ["Si", 0.1667, 0.1667, 0.1651], ["Si", 0.3333, 0.5, 0.1651], ["Si", 0.5, 0.8333, 0.1651], ["Si", 0.5, 0.3333, 0.1651], ["Si", 0.6667, 0.6667, 0.1651], ["Si", 0.8333, 0.0, 0.1651], ["Si", 0.6667, 0.1667, 0.1651], ["Si", 0.8333, 0.5, 0.1651], ["Si", 0.0, 0.8333, 0.1651], ["Si", 0.0, 0.3333, 0.1651], ["C", 1.0, 0.5, 0.1787], ["C", 0.1667, 0.8333, 0.1787], ["C", 0.0, 0.0, 0.1787], ["C", 0.1667, 0.3333, 0.1787], ["C", 0.3333, 0.6667, 0.1787], ["C", 0.3333, 0.1667, 0.1787], ["C", 0.5, 0.5, 0.1787], ["C", 0.6667, 0.8333, 0.1787], ["C", 0.5, 1.0, 0.1787], ["C", 0.6667, 0.3333, 0.1787], ["C", 0.8333, 0.6667, 0.1787], ["C", 0.8333, 0.1667, 0.1787], ["Si", 1.0, 0.5, 0.2201], ["Si", 0.1667, 0.8333, 0.2201], ["Si", 0.0, 0.0, 0.2201], ["Si", 0.1667, 0.3333, 0.2201], ["Si", 0.3333, 0.6667, 0.2201], ["Si", 0.3333, 0.1667, 0.2201], ["Si", 0.5, 0.5, 0.2201], ["Si", 0.6667, 0.8333, 0.2201], ["Si", 0.5, 1.0, 0.2201], ["Si", 0.6667, 0.3333, 0.2201], ["Si", 0.8333, 0.6667, 0.2201], ["Si", 0.8333, 0.1667, 0.2201], ["C", 0.1667, 0.6667, 0.2339], ["C", 0.3333, 0.0, 0.2339], ["C", 0.1667, 0.1667, 0.2339], ["C", 0.3333, 0.5, 0.2339], ["C", 0.5, 0.8333, 0.2339], ["C", 0.5, 0.3333, 0.2339], ["C", 0.6667, 0.6667, 0.2339], ["C", 0.8333, 0.0, 0.2339], ["C", 0.6667, 0.1667, 0.2339], ["C", 0.8333, 0.5, 0.2339], ["C", 0.0, 0.8333, 0.2339], ["C", 0.0, 0.3333, 0.2339], ["H", 0.1667, 0.6667, 0.2572], ["H", 0.3333, 0.0, 0.2572], ["H", 0.1667, 0.1667, 0.2572], ["H", 0.3333, 0.5, 0.2572], ["H", 0.5, 0.8333, 0.2572], ["H", 0.5, 0.3333, 0.2572], ["H", 0.6667, 0.6667, 0.2572], ["H", 0.8333, 0.0, 0.2572], ["H", 0.6667, 0.1667, 0.2572], ["H", 0.8333, 0.5, 0.2572], ["H", 0.0, 0.8333, 0.2572], ["H", 0.0, 0.3333, 0.2572], ["Zr", 0.1016, 0.9392, 0.9344], ["Zr", 0.4723, 0.9274, 0.7191], ["N", 0.5762, 0.9699, 0.7989], ["O", 0.4709, 0.1188, 0.7426], ["O", 0.7362, 0.3822, 0.7385], ["O", 0.8448, 0.1535, 0.6354], ["Ga", 0.8477, 0.4224, 0.7037], ["O", 0.1443, 0.205, 0.742], ["N", 0.4172, 0.5212, 0.8665], ["O", 0.4705, 0.2663, 0.9078], ["Ga", 0.598, 0.2363, 0.8372], ["N", 0.9057, 0.6062, 0.8548], ["N", 0.6784, 0.9294, 0.691], ["O", 0.8278, 0.6683, 0.6338], ["O", 0.0765, 0.9236, 0.844], ["O", 0.8204, 0.6635, 0.9643], ["N", 0.3422, 0.6737, 0.6392], ["Zr", 0.0026, 0.3351, 0.9347], ["O", 0.6643, 0.3318, 0.9613], ["Ga", 0.2256, 0.9378, 0.7661], ["N", 0.8902, 0.1233, 0.9118], ["N", 0.8671, 0.3798, 0.9076], ["O", 0.1588, 0.3095, 0.6345], ["Zr", 0.6807, 0.525, 0.6602], ["Ga", 0.485, 0.143, 0.9398], ["O", 0.5419, 0.7463, 0.743], ["N", 0.7014, 0.0705, 0.7449], ["Ga", 0.3954, 0.5166, 0.8248], ["O", 0.0808, 0.9173, 0.741], ["Ga", 0.4584, 0.9387, 0.8755], ["O", 0.0098, 0.6251, 0.7425], ["Ga", 0.645, 0.667, 0.9392], ["O", 0.0394, 0.4667, 0.6997], ["N", 0.4652, 0.4114, 0.748], ["Ga", 0.5391, 0.3063, 0.7261], ["Zr", 0.8586, 0.4794, 0.7746], ["O", 0.9714, 0.1444, 0.6927], ["N", 0.6327, 0.2945, 0.7959], ["O", 0.3131, 0.7509, 0.8852], ["O", 0.3268, 0.1432, 0.9619], ["Ga", 0.2903, 0.3898, 0.7263], ["O", 0.2246, 0.5041, 0.7463], ["Zr", 0.8285, 0.5129, 0.9352], ["N", 0.6676, 0.3564, 0.635], ["O", 0.3198, 0.6729, 0.9645], ["O", 0.2096, 0.3445, 0.8062], ["Ga", 0.7945, 0.974, 0.6552], ["N", 0.2702, 0.4026, 0.6851], ["Ga", 0.9213, 0.4445, 0.8666], ["Ga", 0.5368, 0.4381, 0.887], ["Ga", 0.7954, 0.1139, 0.7088], ["N", 0.3451, 0.6375, 0.8061], ["O", 0.5389, 0.3188, 0.6867], ["Ga", 0.3768, 0.8187, 0.7974], ["O", 0.6894, 0.8425, 0.9639], ["N", 0.9981, 0.0008, 0.9624], ["Ga", 0.0319, 0.744, 0.8271], ["N", 0.1996, 0.5092, 0.9176], ["Ga", 0.2445, 0.5301, 0.8774], ["O", 0.5623, 0.7397, 0.9137], ["Ga", 0.5956, 0.6178, 0.7635], ["Ga", 0.5726, 0.7227, 0.8749], ["Ga", 0.0781, 0.9201, 0.6595], ["Ga", 0.2559, 0.012, 0.8257], ["Ga", 0.8387, 0.0101, 0.9465], ["O", 0.9839, 0.484, 0.964], ["N", 0.2062, 0.8361, 0.8042], ["Ga", 0.9334, 0.7351, 0.7218], ["O", 0.5009, 0.0101, 0.9636], ["Ga", 0.3291, 0.5117, 0.9461], ["O", 0.7566, 0.7027, 0.7372], ["Ga", 0.6128, 0.134, 0.7732], ["Ga", 0.1685, 0.614, 0.7238], ["Ga", 0.1265, 0.1669, 0.782], ["Ga", 0.9841, 0.0535, 0.8865], ["Ga", 0.4059, 0.5745, 0.6624], ["O", 0.3096, 0.7383, 0.6989], ["N", 0.4928, 0.5209, 0.961], ["O", 0.5709, 0.0722, 0.9052], ["N", 0.279, 0.1248, 0.7906], ["Zr", 0.021, 0.3365, 0.6644], ["O", 0.17, 0.1149, 0.8997], ["O", 0.5036, 0.9995, 0.6337], ["O", 0.1991, 0.0897, 0.6829], ["N", 0.7771, 0.247, 0.6845], ["Zr", 0.2332, 0.7347, 0.9283], ["O", 0.5733, 0.616, 0.6845], ["Ga", 0.8491, 0.7107, 0.8809], ["O", 0.9469, 0.867, 0.6922], ["O", 0.3267, 0.8394, 0.754], ["Zr", 0.5846, 0.1812, 0.6605], ["O", 0.8583, 0.6335, 0.7991], ["O", 0.1679, 0.8318, 0.9647], ["O", 0.9924, 0.4246, 0.7905], ["O", 0.4919, 0.4934, 0.6347], ["O", 0.1642, 0.3482, 0.9651], ["O", 0.9781, 0.9881, 0.6359], ["O", 0.7179, 0.805, 0.7905], ["O", 0.4234, 0.9996, 0.6851], ["Ga", 0.6594, 0.909, 0.7674], ["Zr", 0.7512, 0.9316, 0.8265], ["Ga", 0.0222, 0.264, 0.8297], ["O", 0.848, 0.174, 0.9659], ["Ga", 0.3307, 0.1096, 0.8873], ["N", 0.1686, 0.8374, 0.6396], ["O", 0.5908, 0.8948, 0.858], ["O", 0.947, 0.1192, 0.7988], ["O", 0.3486, 0.1781, 0.6347], ["N", 0.0761, 0.4181, 0.8553], ["Ga", 0.0692, 0.0556, 0.7126], ["Ga", 0.1885, 0.4976, 0.786], ["Ga", 0.3231, 0.824, 0.6571], ["O", 0.3006, 0.9631, 0.9158], ["O", 0.8394, 0.5814, 0.6925], ["O", 0.669, 0.8251, 0.6329], ["N", 0.7327, 0.7449, 0.8508], ["O", 0.5968, 0.4026, 0.8509], ["N", 0.4139, 0.0742, 0.8532], ["N", 0.7048, 0.5732, 0.9084], ["Ga", 0.6673, 0.768, 0.7091], ["O", 0.9999, 0.4651, 0.6356], ["O", 0.7613, 0.2453, 0.8547], ["Ga", 0.4603, 0.3074, 0.784], ["O", 0.0322, 0.6945, 0.9203], ["Ga", 0.7182, 0.5787, 0.8299], ["Ga", 0.2807, 0.2604, 0.6611], ["Ga", 0.7594, 0.1777, 0.8942], ["O", 0.9285, 0.8738, 0.9043], ["O", 0.9222, 0.0845, 0.8518], ["O", 0.5443, 0.5099, 0.8024]]}, "definitions": "The barrier for holes is the channel's valence edge less the insulator's, and that for electrons is the insulator's conduction edge less the channel's. By our own rule, the glass's valence edge passes over one filled level for every 20 anions, which in oxides usually puts it 0.2 to 0.7 eV under the highest, and with nitrogen can put it further. Its conduction edge passes over up to as many empty levels that are spread over fewer than ten atoms.", "run_times": ["r²SCAN and HSE06 on the channel's crystal (8 atoms): 8 s on 16 vCPUs (Intel Xeon).", "melt, quench and vibrations of the glass with PET-MAD, 6 runs (122 atoms): 2,583 to 2,715 s each on 4 vCPUs (AMD EPYC).", "r²SCAN relaxation of the glass in the DFT code, 6 runs (122 atoms): 161 to 732 s each on 16 vCPUs (AMD EPYC, Intel Xeon).", "levels of the glass in the DFT code, once with HSE06 and twice with dielectric-dependent PBE0, 6 runs (122 atoms): 351 to 738 s each on 16 vCPUs (AMD EPYC, Intel Xeon).", "melt and quench of the insulator on the channel with PET-MAD, 10 runs (298 atoms): 1,247 to 2,070 s each on 16 vCPUs (AMD EPYC, Intel Xeon).", "r²SCAN relaxation of the stack in the DFT code, 10 runs (394 atoms): 254 to 827 s each on 16 vCPUs (AMD EPYC, Intel Xeon)."]}